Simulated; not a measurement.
{"material": "amorphous Sc₀.₅Ti₀.₅O₁.₀₇N₀.₄₆ on In₂AsP", "family": "amorphous insulators on silicon, germanium and other cubic channels", "design": {"channel": "In2AsP", "host": "Ti", "guest": "Sc", "share": 0.5, "nitrogen": 0.3}, "what": "one periodic stack of amorphous Sc₀.₅Ti₀.₅O₁.₀₇N₀.₄₆ and In₂AsP(001), with two interfaces", "formula": "In48Sc31Ti31As20N31O74P20", "method": "A stack is periodic, with two abrupt interfaces on In₂AsP(001), and has no native oxide, interlayer, hydrogen or fixed charge. Both of the channel's faces end in In. The insulator has just enough extra anions to take the electrons of the faces' cut bonds. The channel is an unstrained, ordered cell of eight atoms, and not a random alloy. The insulator was melted and quenched between the faces by the learned potential PET-MAD, with every mass set to 25 u, under restraints that keep the channel whole, its back bonds free of anions, the anions apart and the film unpolarised. Then r²SCAN relaxed it for up to about eight steps at one k-point, with the channel's inner planes held, and lined up the two sides by the potentials at their atoms. The insulator's edges are medians over 6 cells of the glass alone, which PET-MAD quenched and r²SCAN relaxed. They are from PBE0 with 1/ε∞ of exact exchange, in one snapshot of PET-MAD's zero-point and 300 K vibrations. The channel's edges are HSE06's at r²SCAN's lattice, with the valence edge raised as spin–orbit coupling raises r²SCAN's. The code is our DFT code, but for the channel's lattice and spin–orbit shift and the glass's ε∞, which are VASP's.", "check_against_measurements": {"summary": "This method failed its check, against internal photoemission from one group on 12 channels and photoemission from seven groups on silicon. Between channels, a change in the insulator's conduction edge over the channel's valence edge was 0.68 eV off (root mean square), where 0.5 was allowed and predicting no change gives 0.70. A change of insulator was 0.69 eV off for electrons, against 0.64, and 0.87 for holes, against 0.92. Without silica, both were about twice as far off as predicting no change. Against internal photoemission, the conduction edges of insulators other than silica lay 0.5 eV too low on silicon, on average, and 0.5 eV too high on germanium. Barriers for holes were 0.7 eV too high on average, and Al₂O₃'s and HfO₂'s on silicon 0.9 to 2.3 eV too high. Nine of the alloy channels weren't compared, SiGe among them. The channel's gap, which the barrier for electrons subtracts, is unchecked, as are the density, the permittivity and the bonds.", "properties": {}}, "caveats": ["The potential feels no long-range field, and it sets where the ions near the interface end up, and so the interface's dipole. Melting eight pairs again in r²SCAN moved their mean barriers by up to 0.7 eV, and the standard errors leave that out.", "A stack has a gap if r²SCAN gives it over 0.3 eV at its one k-point. The others are averaged in, and the mean is unsound if they are the majority.", "By our own rule, a cell is partly crystallised if its cations' strongest Bragg peak is over half a perfect crystal's. Glassy ones have 0.15 to 0.4 of it, and some lie between.", "The hybrid's gaps of these glasses can miss those of real films by about 2 eV either way. Silica's is 9.9 eV against a measured 8.9 (Afanas'ev and Stesmans, 2000)."], "this_stack": {"electron_barrier_ev": 1.58, "hole_barrier_ev": 1.37, "r2scan_gap_at_one_k_point_ev": 1.419}, "mean_of_all_stacks": {"electron_barrier_ev": 1.579, "hole_barrier_ev": 1.369, "percent_with_a_gap": 90.0}, "partly_crystallised": false, "strongest_bragg_peak_of_the_cations": 0.248, "mean_atom_of_the_channel_faces": {"bonds_to_insulator_anions": 2.125, "bonds_to_insulator_cations": 0.562, "bonds_along_the_face": 0.0, "share_with_under_four_bonds": 0.0}, "largest_force_left_ev_angstrom": 0.138, "quench_ps": 13.8, "structure_from_learned_potential": {"lattice_angstrom": [[12.012, 0.0, 0.0], [0.0, 12.012, 0.0], [0.0, 0.0, 32.12]], "sites_fractional": [["In", 0.0186, 0.9822, 0.47], ["In", 0.2001, 0.2027, 0.4766], ["In", 0.9728, 0.4915, 0.4532], ["In", 0.2603, 0.7576, 0.4672], ["In", 0.463, 0.9918, 0.454], ["In", 0.7673, 0.2748, 0.4743], ["In", 0.489, 0.457, 0.4732], ["In", 0.6852, 0.7456, 0.4773], ["P", 0.1218, 0.367, 0.4232], ["As", 0.3504, 0.144, 0.4181], ["P", 0.125, 0.8627, 0.4177], ["As", 0.3839, 0.6154, 0.4255], ["P", 0.6256, 0.3655, 0.4226], ["As", 0.8777, 0.121, 0.4289], ["P", 0.611, 0.871, 0.4196], ["As", 0.8493, 0.6457, 0.4221], ["In", 0.9991, 0.2439, 0.375], ["In", 0.2396, 0.9967, 0.373], ["In", 0.9971, 0.7447, 0.3732], ["In", 0.245, 0.4975, 0.3763], ["In", 0.5029, 0.2498, 0.3733], ["In", 0.7487, 0.0018, 0.3767], ["In", 0.4972, 0.7406, 0.3727], ["In", 0.7424, 0.5008, 0.3748], ["P", 0.125, 0.125, 0.3272], ["As", 0.375, 0.375, 0.3272], ["P", 0.125, 0.625, 0.3272], ["As", 0.375, 0.875, 0.3272], ["P", 0.625, 0.125, 0.3272], ["As", 0.875, 0.375, 0.3272], ["P", 0.625, 0.625, 0.3272], ["As", 0.875, 0.875, 0.3272], ["In", 0.004, 0.0, 0.2805], ["In", 0.246, 0.25, 0.2805], ["In", 0.004, 0.5, 0.2805], ["In", 0.246, 0.75, 0.2805], ["In", 0.504, 0.0, 0.2805], ["In", 0.746, 0.25, 0.2805], ["In", 0.504, 0.5, 0.2805], ["In", 0.746, 0.75, 0.2805], ["P", 0.125, 0.375, 0.2337], ["As", 0.375, 0.125, 0.2337], ["P", 0.125, 0.875, 0.2337], ["As", 0.375, 0.625, 0.2337], ["P", 0.625, 0.375, 0.2337], ["As", 0.875, 0.125, 0.2337], ["P", 0.625, 0.875, 0.2337], ["As", 0.875, 0.625, 0.2337], ["In", 0.004, 0.25, 0.187], ["In", 0.246, 0.0, 0.187], ["In", 0.004, 0.75, 0.187], ["In", 0.246, 0.5, 0.187], ["In", 0.504, 0.25, 0.187], ["In", 0.746, 0.0, 0.187], ["In", 0.504, 0.75, 0.187], ["In", 0.746, 0.5, 0.187], ["P", 0.125, 0.125, 0.1402], ["As", 0.375, 0.375, 0.1402], ["P", 0.125, 0.625, 0.1402], ["As", 0.375, 0.875, 0.1402], ["P", 0.625, 0.125, 0.1402], ["As", 0.875, 0.375, 0.1402], ["P", 0.625, 0.625, 0.1402], ["As", 0.875, 0.875, 0.1402], ["In", 0.0065, 0.0034, 0.0894], ["In", 0.2579, 0.2386, 0.0928], ["In", 0.003, 0.4994, 0.0921], ["In", 0.2412, 0.7573, 0.0928], ["In", 0.5009, 0.0041, 0.0943], ["In", 0.7539, 0.2497, 0.0906], ["In", 0.5089, 0.4945, 0.0951], ["In", 0.7513, 0.7461, 0.0917], ["P", 0.1388, 0.3717, 0.0483], ["As", 0.3777, 0.1122, 0.0402], ["P", 0.132, 0.8802, 0.0408], ["As", 0.3913, 0.6378, 0.0517], ["P", 0.6158, 0.3632, 0.0429], ["As", 0.9059, 0.1548, 0.0393], ["P", 0.6277, 0.8835, 0.0506], ["As", 0.8758, 0.6163, 0.0409], ["In", 0.0933, 0.2545, 0.984], ["In", 0.2522, 0.994, 0.9826], ["In", 0.0039, 0.7555, 0.997], ["In", 0.2685, 0.5042, 0.0118], ["In", 0.528, 0.2109, 0.9916], ["In", 0.7614, 0.0095, 0.0133], ["In", 0.5028, 0.7683, 0.0013], ["In", 0.6988, 0.5202, 0.0012], ["Sc", 0.8611, 0.5341, 0.5398], ["Sc", 0.7994, 0.8866, 0.7973], ["Ti", 0.0598, 0.3362, 0.6426], ["N", 0.3886, 0.3972, 0.6273], ["N", 0.2087, 0.1566, 0.9505], ["Ti", 0.1924, 0.5425, 0.9242], ["Sc", 0.1843, 0.3161, 0.7427], ["O", 0.3301, 0.3202, 0.7774], ["O", 0.4677, 0.9733, 0.7423], ["O", 0.3834, 0.7827, 0.844], ["O", 0.7483, 0.9949, 0.755], ["N", 0.2234, 0.0068, 0.6737], ["O", 0.9465, 0.0363, 0.7042], ["Sc", 0.8765, 0.113, 0.7604], ["Sc", 0.655, 0.5596, 0.7191], ["O", 0.068, 0.4355, 0.7547], ["Sc", 0.2923, 0.2955, 0.9255], ["Sc", 0.3343, 0.4228, 0.8299], ["Ti", 0.2581, 0.6939, 0.844], ["Sc", 0.2958, 0.6848, 0.5803], ["Sc", 0.227, 0.7723, 0.6719], ["N", 0.2115, 0.927, 0.9188], ["O", 0.1616, 0.6016, 0.9732], ["Ti", 0.7392, 0.2499, 0.8326], ["O", 0.6555, 0.8714, 0.5275], ["O", 0.2581, 0.832, 0.6144], ["Sc", 0.9222, 0.3921, 0.7281], ["O", 0.4541, 0.6228, 0.5661], ["O", 0.4198, 0.1324, 0.6388], ["N", 0.722, 0.4071, 0.8334], ["Ti", 0.333, 0.1518, 0.8052], ["N", 0.7793, 0.61, 0.6686], ["O", 0.6242, 0.1438, 0.7091], ["Ti", 0.5111, 0.8711, 0.7018], ["Sc", 0.3755, 0.8304, 0.9146], ["O", 0.1006, 0.2605, 0.6895], ["Ti", 0.4361, 0.4223, 0.74], ["O", 0.3286, 0.4448, 0.5016], ["O", 0.9287, 0.1252, 0.5457], ["Ti", 0.0336, 0.2131, 0.8223], ["O", 0.2251, 0.0426, 0.5901], ["N", 0.155, 0.9269, 0.7483], ["O", 0.6638, 0.2113, 0.7837], ["O", 0.6131, 0.7456, 0.701], ["Ti", 0.2778, 0.4863, 0.6555], ["Ti", 0.1299, 0.9431, 0.8071], ["Sc", 0.4926, 0.217, 0.8734], ["N", 0.589, 0.599, 0.8619], ["N", 0.0041, 0.047, 0.6187], ["Sc", 0.2189, 0.0762, 0.8847], ["O", 0.7579, 0.9953, 0.8413], ["O", 0.5423, 0.9545, 0.6555], ["O", 0.6913, 0.3998, 0.6832], ["N", 0.6487, 0.6232, 0.7812], ["O", 0.9217, 0.4032, 0.6656], ["Ti", 0.92, 0.0205, 0.8564], ["O", 0.6751, 0.1248, 0.9698], ["Sc", 0.8346, 0.2255, 0.5835], ["Sc", 0.7803, 0.7933, 0.5612], ["Ti", 0.6147, 0.719, 0.824], ["N", 0.199, 0.7514, 0.5294], ["Sc", 0.9587, 0.8643, 0.7142], ["N", 0.2794, 0.006, 0.8226], ["N", 0.1276, 0.3831, 0.932], ["O", 0.1321, 0.4673, 0.6444], ["Ti", 0.7273, 0.7533, 0.6615], ["O", 0.3156, 0.5279, 0.88], ["Ti", 0.5345, 0.4026, 0.6552], ["O", 0.6218, 0.4815, 0.9394], ["N", 0.1473, 0.8006, 0.8346], ["Sc", 0.1047, 0.0977, 0.7142], ["O", 0.8563, 0.4151, 0.4928], ["Sc", 0.7362, 0.4593, 0.895], ["O", 0.2904, 0.4332, 0.7094], ["Sc", 0.0704, 0.5079, 0.8114], ["O", 0.6686, 0.7374, 0.6053], ["Ti", 0.7863, 0.4738, 0.6437], ["Ti", 0.8193, 0.6361, 0.7836], ["O", 0.4354, 0.5062, 0.7879], ["O", 0.6518, 0.6802, 0.9857], ["O", 0.3343, 0.4588, 0.9519], ["O", 0.2243, 0.7063, 0.902], ["O", 0.4202, 0.9353, 0.5691], ["O", 0.4781, 0.6922, 0.9301], ["Sc", 0.2539, 0.9347, 0.5403], ["N", 0.5532, 0.4068, 0.534], ["N", 0.4791, 0.9655, 0.8871], ["O", 0.8801, 0.9026, 0.9866], ["O", 0.6201, 0.5114, 0.618], ["O", 0.8237, 0.5182, 0.7465], ["Sc", 0.9167, 0.6873, 0.8764], ["N", 0.4764, 0.1064, 0.8153], ["N", 0.0524, 0.194, 0.7656], ["N", 0.9376, 0.8672, 0.5148], ["Sc", 0.5962, 0.1205, 0.6448], ["O", 0.5317, 0.0751, 0.5044], ["O", 0.7779, 0.1326, 0.6354], ["Ti", 0.5912, 0.4819, 0.818], ["N", 0.6708, 0.1929, 0.8819], ["Ti", 0.5551, 0.9838, 0.5473], ["Ti", 0.574, 0.2672, 0.5572], ["Sc", 0.5982, 0.0565, 0.7683], ["Ti", 0.87, 0.8892, 0.9295], ["O", 0.1936, 0.2607, 0.6136], ["O", 0.9323, 0.5994, 0.82], ["N", 0.0741, 0.0749, 0.8505], ["O", 0.8677, 0.7598, 0.7555], ["O", 0.346, 0.9013, 0.4867], ["N", 0.708, 0.6374, 0.5297], ["N", 0.7247, 0.8497, 0.9168], ["Ti", 0.2953, 0.9757, 0.7272], ["O", 0.864, 0.3487, 0.9138], ["Ti", 0.3445, 0.2439, 0.6134], ["N", 0.0673, 0.3596, 0.8437], ["Sc", 0.6582, 0.6934, 0.9239], ["Sc", 0.1709, 0.4652, 0.5231], ["O", 0.7684, 0.7386, 0.8317], ["N", 0.8808, 0.1845, 0.8244], ["Ti", 0.1297, 0.9564, 0.6282], ["O", 0.8022, 0.6045, 0.9073], ["Ti", 0.664, 0.2797, 0.7287], ["N", 0.9914, 0.767, 0.9319], ["Sc", 0.7838, 0.1951, 0.9289], ["O", 0.0295, 0.5595, 0.512], ["O", 0.0711, 0.8331, 0.6682], ["O", 0.6028, 0.0884, 0.5823], ["Ti", 0.8689, 0.0121, 0.6479], ["Ti", 0.0122, 0.4022, 0.8954], ["O", 0.0695, 0.8744, 0.577], ["N", 0.9476, 0.8741, 0.8701], ["O", 0.9872, 0.2848, 0.5962], ["O", 0.5943, 0.2873, 0.6149], ["N", 0.8293, 0.8684, 0.6699], ["O", 0.0525, 0.5536, 0.888], ["O", 0.8195, 0.2616, 0.7311], ["O", 0.4954, 0.5193, 0.6959], ["Sc", 0.3714, 0.9674, 0.6315], ["O", 0.4906, 0.389, 0.856], ["O", 0.1449, 0.3017, 0.5269], ["Ti", 0.9496, 0.9788, 0.562], ["O", 0.9175, 0.6856, 0.5665], ["O", 0.7202, 0.2402, 0.5359], ["O", 0.8591, 0.0516, 0.9133], ["O", 0.3911, 0.8775, 0.9734], ["O", 0.4996, 0.3105, 0.6996], ["O", 0.404, 0.258, 0.5619], ["O", 0.5782, 0.873, 0.8095], ["O", 0.4549, 0.248, 0.9341], ["O", 0.2453, 0.5267, 0.5726], ["O", 0.8267, 0.9387, 0.5903], ["Sc", 0.4679, 0.5284, 0.9108], ["Sc", 0.6574, 0.9921, 0.89], ["Ti", 0.4409, 0.9444, 0.8335], ["N", 0.3667, 0.8479, 0.6914], ["Ti", 0.0341, 0.7591, 0.5395], ["Ti", 0.1108, 0.8273, 0.8967], ["O", 0.2702, 0.1303, 0.7443], ["O", 0.5972, 0.4102, 0.7574], ["O", 0.2912, 0.6335, 0.6465], ["O", 0.8219, 0.441, 0.5885], ["Sc", 0.3983, 0.4465, 0.5605], ["N", 0.3109, 0.229, 0.8615], ["Sc", 0.1024, 0.1742, 0.5671], ["N", 0.1407, 0.06, 0.5102], ["O", 0.2225, 0.5669, 0.8107], ["O", 0.9488, 0.9681, 0.7916], ["Ti", 0.6051, 0.6131, 0.5758]]}, "structure_after_r2scan": {"lattice_angstrom": [[12.012, 0.0, 0.0], [0.0, 12.012, 0.0], [0.0, 0.0, 32.12]], "sites_fractional": [["In", 0.0324, 0.9871, 0.471], ["In", 0.2126, 0.2088, 0.478], ["In", 0.9761, 0.4942, 0.4526], ["In", 0.2657, 0.7539, 0.4667], ["In", 0.4666, 0.9906, 0.453], ["In", 0.774, 0.2723, 0.4775], ["In", 0.4923, 0.4511, 0.475], ["In", 0.6819, 0.7453, 0.4769], ["P", 0.1252, 0.368, 0.4235], ["As", 0.3546, 0.1449, 0.4183], ["P", 0.1317, 0.8626, 0.4175], ["As", 0.3894, 0.6105, 0.4263], ["P", 0.6308, 0.3623, 0.4249], ["As", 0.8825, 0.1201, 0.4304], ["P", 0.6149, 0.8718, 0.4189], ["As", 0.8515, 0.6478, 0.4224], ["In", 0.9997, 0.2445, 0.3758], ["In", 0.2421, 0.9983, 0.3731], ["In", 0.9996, 0.7468, 0.3737], ["In", 0.2467, 0.4982, 0.3762], ["In", 0.506, 0.2514, 0.3739], ["In", 0.7521, 0.004, 0.3769], ["In", 0.4979, 0.7411, 0.3732], ["In", 0.744, 0.502, 0.3757], ["P", 0.125, 0.125, 0.3272], ["As", 0.375, 0.375, 0.3272], ["P", 0.125, 0.625, 0.3272], ["As", 0.375, 0.875, 0.3272], ["P", 0.625, 0.125, 0.3272], ["As", 0.875, 0.375, 0.3272], ["P", 0.625, 0.625, 0.3272], ["As", 0.875, 0.875, 0.3272], ["In", 0.004, 0.0, 0.2805], ["In", 0.246, 0.25, 0.2805], ["In", 0.004, 0.5, 0.2805], ["In", 0.246, 0.75, 0.2805], ["In", 0.504, 0.0, 0.2805], ["In", 0.746, 0.25, 0.2805], ["In", 0.504, 0.5, 0.2805], ["In", 0.746, 0.75, 0.2805], ["P", 0.125, 0.375, 0.2337], ["As", 0.375, 0.125, 0.2337], ["P", 0.125, 0.875, 0.2337], ["As", 0.375, 0.625, 0.2337], ["P", 0.625, 0.375, 0.2337], ["As", 0.875, 0.125, 0.2337], ["P", 0.625, 0.875, 0.2337], ["As", 0.875, 0.625, 0.2337], ["In", 0.004, 0.25, 0.187], ["In", 0.246, 0.0, 0.187], ["In", 0.004, 0.75, 0.187], ["In", 0.246, 0.5, 0.187], ["In", 0.504, 0.25, 0.187], ["In", 0.746, 0.0, 0.187], ["In", 0.504, 0.75, 0.187], ["In", 0.746, 0.5, 0.187], ["P", 0.125, 0.125, 0.1402], ["As", 0.375, 0.375, 0.1402], ["P", 0.125, 0.625, 0.1402], ["As", 0.375, 0.875, 0.1402], ["P", 0.625, 0.125, 0.1402], ["As", 0.875, 0.375, 0.1402], ["P", 0.625, 0.625, 0.1402], ["As", 0.875, 0.875, 0.1402], ["In", 0.0041, 0.005, 0.0897], ["In", 0.2556, 0.2394, 0.0927], ["In", 0.0021, 0.5002, 0.0917], ["In", 0.2378, 0.7583, 0.0925], ["In", 0.4971, 0.0077, 0.0935], ["In", 0.7514, 0.2502, 0.0909], ["In", 0.5061, 0.4976, 0.0953], ["In", 0.7472, 0.7482, 0.0913], ["P", 0.1346, 0.3698, 0.0489], ["As", 0.3706, 0.1145, 0.04], ["P", 0.1255, 0.8809, 0.0408], ["As", 0.3831, 0.6349, 0.0526], ["P", 0.6098, 0.3633, 0.0455], ["As", 0.9009, 0.1528, 0.0403], ["P", 0.6189, 0.8816, 0.0502], ["As", 0.8686, 0.6145, 0.0416], ["In", 0.0854, 0.2485, 0.9859], ["In", 0.2438, 0.9923, 0.9821], ["In", 0.9832, 0.7652, 0.9995], ["In", 0.2755, 0.4891, 0.0114], ["In", 0.5067, 0.2331, 0.9913], ["In", 0.7471, 0.0157, 0.0144], ["In", 0.4892, 0.7646, 0.0016], ["In", 0.6919, 0.5177, 0.003], ["Sc", 0.856, 0.5409, 0.5361], ["Sc", 0.7999, 0.8798, 0.798], ["Ti", 0.0348, 0.3197, 0.6404], ["N", 0.376, 0.3777, 0.6291], ["N", 0.1991, 0.1525, 0.951], ["Ti", 0.1611, 0.5358, 0.9216], ["Sc", 0.1591, 0.3165, 0.7417], ["O", 0.3039, 0.3139, 0.7777], ["O", 0.4647, 0.9454, 0.7471], ["O", 0.362, 0.78, 0.8434], ["O", 0.7393, 0.9904, 0.7576], ["N", 0.2232, 0.9885, 0.6733], ["O", 0.9467, 0.0261, 0.7046], ["Sc", 0.8707, 0.1046, 0.7588], ["Sc", 0.6392, 0.5518, 0.7227], ["O", 0.0402, 0.427, 0.7558], ["Sc", 0.2865, 0.2952, 0.926], ["Sc", 0.3173, 0.4043, 0.8347], ["Ti", 0.2318, 0.6998, 0.84], ["Sc", 0.3046, 0.6691, 0.5799], ["Sc", 0.2251, 0.7557, 0.6703], ["N", 0.1952, 0.9163, 0.9193], ["O", 0.1748, 0.5869, 0.9718], ["Ti", 0.7268, 0.2388, 0.833], ["O", 0.6533, 0.8662, 0.5281], ["O", 0.2641, 0.817, 0.6142], ["Sc", 0.8964, 0.3948, 0.7238], ["O", 0.4575, 0.5946, 0.5664], ["O", 0.4162, 0.1208, 0.639], ["N", 0.7021, 0.395, 0.8365], ["Ti", 0.3172, 0.1459, 0.8026], ["N", 0.773, 0.5917, 0.6732], ["O", 0.6114, 0.1398, 0.7104], ["Ti", 0.507, 0.8533, 0.7034], ["Sc", 0.3552, 0.8211, 0.9146], ["O", 0.0798, 0.2522, 0.6889], ["Ti", 0.4148, 0.4113, 0.7426], ["O", 0.3331, 0.4217, 0.5012], ["O", 0.9389, 0.093, 0.5406], ["Ti", 0.025, 0.2036, 0.823], ["O", 0.2237, 0.0269, 0.5901], ["N", 0.1449, 0.916, 0.7474], ["O", 0.6457, 0.206, 0.7855], ["O", 0.609, 0.7311, 0.704], ["Ti", 0.2561, 0.4667, 0.6528], ["Ti", 0.1127, 0.9434, 0.805], ["Sc", 0.4783, 0.2018, 0.8724], ["N", 0.5773, 0.5912, 0.8657], ["N", 0.0023, 0.0291, 0.6176], ["Sc", 0.2117, 0.0693, 0.8851], ["O", 0.7573, 0.9889, 0.8415], ["O", 0.5373, 0.9438, 0.6582], ["O", 0.675, 0.391, 0.687], ["N", 0.6326, 0.6185, 0.7844], ["O", 0.898, 0.3864, 0.6603], ["Ti", 0.9071, 0.0198, 0.8607], ["O", 0.6623, 0.1422, 0.9763], ["Sc", 0.8334, 0.1631, 0.5819], ["Sc", 0.7629, 0.7751, 0.5657], ["Ti", 0.6067, 0.71, 0.8286], ["N", 0.21, 0.7445, 0.5296], ["Sc", 0.968, 0.8543, 0.7184], ["N", 0.2618, 0.0027, 0.8218], ["N", 0.1083, 0.3774, 0.9358], ["O", 0.1096, 0.4498, 0.6402], ["Ti", 0.727, 0.7386, 0.6647], ["O", 0.2902, 0.4719, 0.8955], ["Ti", 0.5162, 0.3996, 0.66], ["O", 0.6108, 0.4699, 0.9432], ["N", 0.1205, 0.8016, 0.8327], ["Sc", 0.107, 0.0879, 0.7126], ["O", 0.8648, 0.4127, 0.493], ["Sc", 0.7197, 0.4531, 0.8968], ["O", 0.2701, 0.4268, 0.7085], ["Sc", 0.049, 0.4936, 0.814], ["O", 0.6737, 0.732, 0.612], ["Ti", 0.7598, 0.4691, 0.6427], ["Ti", 0.8068, 0.6306, 0.7856], ["O", 0.4174, 0.4909, 0.7925], ["O", 0.6382, 0.6747, 0.9875], ["O", 0.3746, 0.4107, 0.9668], ["O", 0.2027, 0.6932, 0.8969], ["O", 0.4237, 0.9319, 0.5696], ["O", 0.4582, 0.6787, 0.9329], ["Sc", 0.2648, 0.9267, 0.5391], ["N", 0.5626, 0.408, 0.5397], ["N", 0.4424, 0.9664, 0.8871], ["O", 0.8601, 0.9001, 0.9874], ["O", 0.5974, 0.4973, 0.6248], ["O", 0.8027, 0.5109, 0.75], ["Sc", 0.8957, 0.6803, 0.8786], ["N", 0.4594, 0.0987, 0.8132], ["N", 0.0612, 0.1762, 0.7676], ["N", 0.9627, 0.8563, 0.5105], ["Sc", 0.5942, 0.105, 0.6477], ["O", 0.5343, 0.0704, 0.5047], ["O", 0.7712, 0.1037, 0.6396], ["Ti", 0.5732, 0.4745, 0.8208], ["N", 0.6549, 0.172, 0.8796], ["Ti", 0.5567, 0.9781, 0.5467], ["Ti", 0.5784, 0.2494, 0.5638], ["Sc", 0.5863, 0.0529, 0.7666], ["Ti", 0.8487, 0.8861, 0.9299], ["O", 0.1849, 0.2422, 0.6135], ["O", 0.9169, 0.5906, 0.8226], ["N", 0.0614, 0.0695, 0.8533], ["O", 0.8626, 0.7499, 0.7573], ["O", 0.3585, 0.8929, 0.4867], ["N", 0.7005, 0.6304, 0.5259], ["N", 0.7023, 0.8453, 0.9162], ["Ti", 0.2897, 0.9579, 0.7269], ["O", 0.8417, 0.3357, 0.9154], ["Ti", 0.3367, 0.2267, 0.6129], ["N", 0.0473, 0.3491, 0.8474], ["Sc", 0.639, 0.6862, 0.9258], ["Sc", 0.1716, 0.458, 0.5203], ["O", 0.761, 0.7325, 0.8334], ["N", 0.8718, 0.1743, 0.8227], ["Ti", 0.1278, 0.939, 0.6268], ["O", 0.7838, 0.5995, 0.9108], ["Ti", 0.6483, 0.2782, 0.7316], ["N", 0.9749, 0.7625, 0.934], ["Sc", 0.7594, 0.184, 0.9289], ["O", 0.0373, 0.5664, 0.5108], ["O", 0.0716, 0.8197, 0.6697], ["O", 0.6069, 0.0863, 0.5823], ["Ti", 0.8702, 0.9896, 0.6506], ["Ti", 0.9906, 0.3883, 0.8991], ["O", 0.0674, 0.8469, 0.5799], ["N", 0.9309, 0.8699, 0.8731], ["O", 0.9664, 0.2585, 0.594], ["O", 0.5929, 0.2743, 0.6184], ["N", 0.8336, 0.8521, 0.673], ["O", 0.0189, 0.5417, 0.8918], ["O", 0.8079, 0.2582, 0.7346], ["O", 0.4774, 0.5105, 0.699], ["Sc", 0.3705, 0.9532, 0.6323], ["O", 0.4757, 0.383, 0.8612], ["O", 0.1421, 0.298, 0.5286], ["Ti", 0.9531, 0.9491, 0.5618], ["O", 0.911, 0.6835, 0.5633], ["O", 0.7258, 0.2333, 0.5396], ["O", 0.8538, 0.0478, 0.9167], ["O", 0.3777, 0.8726, 0.9731], ["O", 0.4817, 0.3031, 0.7064], ["O", 0.4123, 0.2464, 0.5625], ["O", 0.5722, 0.8712, 0.8248], ["O", 0.4402, 0.2223, 0.932], ["O", 0.2445, 0.5129, 0.571], ["O", 0.8229, 0.9284, 0.5878], ["Sc", 0.4552, 0.507, 0.9186], ["Sc", 0.628, 0.9656, 0.8788], ["Ti", 0.4159, 0.9395, 0.8333], ["N", 0.3638, 0.8278, 0.6927], ["Ti", 0.041, 0.7416, 0.5361], ["Ti", 0.0892, 0.8237, 0.897], ["O", 0.2746, 0.1107, 0.7414], ["O", 0.5811, 0.4067, 0.7608], ["O", 0.2793, 0.6131, 0.645], ["O", 0.7738, 0.4854, 0.5843], ["Sc", 0.3927, 0.429, 0.5614], ["N", 0.2972, 0.2244, 0.8599], ["Sc", 0.1008, 0.1577, 0.5653], ["N", 0.1601, 0.0603, 0.5096], ["O", 0.2035, 0.553, 0.8205], ["O", 0.9455, 0.9582, 0.7891], ["Ti", 0.6098, 0.5433, 0.5664]]}, "definitions": "The barrier for holes is the channel's valence edge less the insulator's, and that for electrons is the insulator's conduction edge less the channel's. By our own rule, the glass's valence edge passes over one filled level for every 20 anions, which in oxides usually puts it 0.2 to 0.7 eV under the highest, and with nitrogen can put it further. Its conduction edge passes over up to as many empty levels that are spread over fewer than ten atoms.", "run_times": ["r²SCAN and HSE06 on the channel's crystal in our DFT code (8 atoms): 118 s on 16 vCPUs (AMD EPYC).", "melt, quench and vibrations of the glass with PET-MAD, 6 runs (106 atoms): 1,530 to 4,937 s each on 4 vCPUs (AMD EPYC).", "r²SCAN relaxation of the glass in our DFT code, 6 runs (106 atoms): 172 to 680 s each on 16 vCPUs (AMD EPYC, Intel Xeon).", "levels of the glass in our DFT code, once with HSE06 and twice with dielectric-dependent PBE0, 6 runs (106 atoms): 257 to 718 s each on 16 vCPUs (AMD EPYC, Intel Xeon).", "melt and quench of the insulator on the channel with PET-MAD, 10 runs (255 atoms): 918 to 1,456 s each on 16 vCPUs (AMD EPYC).", "r²SCAN relaxation of the stack in our DFT code, 10 runs (255 atoms): 336 to 811 s each on 16 vCPUs (AMD EPYC, Intel Xeon)."]}